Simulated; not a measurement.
{"formula": "LuB2", "space_group": "P6/mmm", "property": "relaxed structure and formation energy", "method": {"name": "r²SCAN", "program": "dft", "known_error": "On alloys and other crystals with few anions or none in our tests, it missed measured formation enthalpies by 0.05 eV per atom and volumes by 1.5% on average. Its competing phases and elements may have used one too. Put on one zero, their energies agreed within 0.13 meV per atom in nine of ten, but about one magnetic run in fifty ended in another state."}, "notes": ["A learned potential took the relaxation's first steps, and DFT finished it. No distortion of lower symmetry was looked for, except any that an order of spins or orbitals brings, so the crystal may be unstable against one.", "The hull is built from a list of measured and predicted phases of these elements, in the same method. Most of those were relaxed by a learned potential and then loosely by DFT, which in a few left the potential's cell as it was.", "The states at the Fermi level are averaged over about 0.1 eV.", "Our list of phases has no other structure of this formula, so none was compared."], "values": {"formation_energy_eV_per_atom": -0.769, "energy_above_hull_meV_per_atom": 0, "cohesive_energy_eV_per_atom": 6.34, "band_gap_eV": 0.0, "states_at_fermi_level_per_eV_per_atom": 0.26, "unenhanced_sommerfeld_coefficient_mJ_per_K2_per_mol_of_atoms": 0.62, "density_g_per_cm3": 9.79, "volume_Å3_per_atom": 11.11, "magnetic_order": "none", "dimensions_of_bonding": 3, "is_polar": false, "nearest_neighbours_Å": {"B–B": 1.86, "Lu–B": 2.62}, "neighbours": {"Lu": "12 B at 2.62 Å and 6 Lu at 3.23 Å", "B": "3 B at 1.86 Å and 6 Lu at 2.62 Å"}, "lowest_mixture_of_other_formulas": [{"formula": "Lu2B5", "space_group": "P2_1/c", "share_of_atoms": 0.933, "formation_energy_eV_per_atom": -0.642, "structure_is_by_analogy": true}, {"formula": "Lu", "share_of_atoms": 0.067}], "energy_above_that_mixture_meV_per_atom": -170}, "measured": ["Measured at an unlisted temperature: a = 3.244 Å and c = 3.706 Å (High Temperatures-High Pressures 22, 453, 1990; COD 1510749). The relaxed volume is 1.3% smaller.", "Measured: density 9.76 g/cm³ (hexagonal).", "Measured: density 9.76 g/cm³ (AlB2 type, calculated from lattice constants).", "Measured: volume 11.26 Å³/atom (diffraction)."], "structure": {"cell": {"a": 3.23, "c": 3.691}, "sites": [["Lu", "1a", 0, 0, 0], ["B", "2d", "1/3", "2/3", 0.5]], "relaxed_in": "r²SCAN", "before_relaxation": {"source": "a measured one from the Crystallography Open Database", "space_group": "P6/mmm", "cell": {"a": 3.244, "c": 3.706}, "sites": [["Lu", "1a", 0, 0, 0], ["B", "2d", "1/3", "2/3", 0.5]]}}, "notes_on_the_results": {"notes": ["The formation energy is relative to hcp Lu (ferromagnetic in r²SCAN, unlike the real metal; the moments lower it by about 25 meV per atom) and α-rhombohedral B.", "The relaxed crystal is itself among the listed phases, one from the Materials Project, and the Materials Project or the COD lists a sample in its space group.", "No lower state came from starting with parallel spins."]}, "run_times": {"relaxation_and_ground_state": ["r²SCAN single point, 4 runs (3 atoms): from 3 s (1,210 k-points, spin-polarised, light settings) to 7 s (294 k-points, spin-polarised) on 4 vCPUs, summing to 19 s.", "r²SCAN relaxation, 2 runs (3 atoms): 5 s (1,440 k-points, 5 steps) and 11 s (7,938 k-points, 4 steps) on 4 vCPUs.", "r²SCAN single point with band energies (3 atoms, 1,584 k-points, bands at 448 k-points): 9 s on 4 vCPUs (Intel Xeon Platinum 8259CL).", "Together these used 2.9 vCPU-minutes."]}}